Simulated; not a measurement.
{"formula": "Ac3ScRh2O9", "space_group": "P-3m1", "property": "band gap", "method": {"name": "HSE06, without phonons or spin–orbit coupling, but for the values that name the coupling", "program": "dft", "known_error": "In our tests on 13 compounds of Ru, Rh or Os without moments, to which it gave under 2.3 eV, HSE06's gap was always wider than the measured one, by 0.35 eV on average."}, "notes": ["If this gap lies between the filled and the empty d levels of Rh, excitations within that shell can absorb light far below it.", "The change that spin–orbit coupling makes to the gap is from HSE06 made self-consistent with it.", "Coordinates of k are in the reciprocal axes of the conventional cell."], "values": {"band_gap_eV": 2.97, "gap_type": "direct", "valence_top_at": "Γ", "conduction_bottom_at": "Γ", "least_direct_gap_eV": 2.97, "band_gap_with_spin_orbit_eV": 2.96, "least_direct_gap_with_spin_orbit_eV": 2.96}, "structure": {"cell": {"a": 5.697, "c": 7.002}, "sites": [["Sc", "1a", 0, 0, 0], ["Rh", "2d", "1/3", "2/3", 0.3298], ["Ac", "1b", 0, 0, 0.5], ["Ac", "2d", "1/3", "2/3", 0.8191], ["O", "3f", 0.5, 0, 0.5], ["O", "6i", 0.1677, 0.8323, 0.1692]], "relaxed_in": "r²SCAN", "starting_structure": "a calculated one from the Alexandria database"}, "ground_state": {"method": "r²SCAN", "program": "dft", "energy_above_hull_meV_per_atom": 32, "band_gap_eV": 1.43, "band_gap_with_spin_orbit_eV": 1.41, "magnetic_order": "none"}, "notes_on_the_results": {"notes": ["The valence bands are as high at a point near k = (0.08, 0.08, 0), to within 0.01 eV."]}, "run_times": {"this_property": ["HSE06 single point with band energies (15 atoms, 100 k-points, bands at 5 k-points): 54 s on 32 vCPUs (Intel Xeon).", "HSE06 single point with band energies (15 atoms, 18 k-points, bands at 1 k-point): 9 s on 16 vCPUs (AMD EPYC).", "HSE06+SOC single point with band energies (15 atoms, 18 k-points, bands at 1 k-point): 6.1 min on 32 vCPUs (Intel Xeon).", "Together these used 3.8 vCPU-hours."]}}